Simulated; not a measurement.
{"series": "on several surfaces: first ZrCp(NMe₂)₃ binds at X–H and loses NMe₂ as HNMe₂; and in this step the grafted group loses NMe₂ as HNMe₂ to another X–H", "what_changes": "the surface", "about": "These values are gathered from the members' own records, and the series may have further members that aren't given here. A pair of members is compared in the methods that have both. The methods disagree on it if two put it in opposite orders, each by more than any stated margin, and it's otherwise too close to tell if one is within that margin. Signs are counted likewise. A percentage is null where the mean size is within the margin. Agreement between methods doesn't show that they're right.", "quantities": [{"quantity": "the barrier from the lowest earlier minimum on the surface to the saddle, in eV", "methods_and_checks": [{"for": ["Si(100)-(2×1), with one OH and one H on each dimer, and every OH on the same side of the row", "α-cristobalite SiO₂(101) with 4.9 single silanols per nm²", "β-Si₃N₄(0001) with 6.0 NH₂ and 6.0 NH per nm²"], "about": "Plane-wave PAW DFT on slabs in VASP 6.6.1, with no zero-point terms. A learned potential proposed the structures, r²SCAN+rVV10 converged them, and any other method is a single point on those. This sort of step missed our check against measurements. Against 4 measured apparent activation energies, of silanes with silica's OH and of water with Al–CH₃, with zero-point terms added, r²SCAN+rVV10 was off by 0.27 eV on average (31% of their mean size), and too low in 2. On the same structures the error was 0.26 eV (30%) in HSE06-D3(BJ), 0.28 eV (33%) in rev-vdW-DF2, 0.48 eV (56%) in RPBE. Of 5 differences over 0.3 eV between those cases, r²SCAN+rVV10 had the right sign in 3, and was off by 0.45 eV (55%) on average. One reference was measured in supercritical CO₂, and one is our slope through two measured rates. No barrier of a metal precursor, or on a nitride, was checked. As a rough test of energies, one molecule's ligand exchanges in r²SCAN+rVV10 released this share of a whole cycle's measured heat, which includes the film's condensation: 72% for Al₂O₃. These checks, and any counts of repeated searches, are from calculations in our DFT code, another code. On our DFT code's structures for 81 cases, VASP's barriers and energies differed from that code's by a mean 0.016 eV in r²SCAN+rVV10 (1.4% of their mean size), by 0.009 eV or less in HSE06-D3(BJ) and RPBE (under 1%), and by 0.031 eV in rev-vdW-DF2 (3%). In the 38 quickest of 64 cases that were repeated whole, r²SCAN+rVV10's values differed by a median 0.013 eV (1%). But three of those searches ended with another path or site, and had values up to fourfold, or 1.5 eV, apart. RPBE has no dispersion term, so can put a state that dispersion binds, as it does a large adsorbed molecule, far too high. The methods' agreement is therefore also counted without it. A value “on a cluster” is a hybrid's on the slab, corrected to the named method on a cluster that is cut from it, and so isn't independent of that hybrid's."}, {"for": ["hydroxylated monoclinic HfO₂(001), with 7.6 bridging OH per nm²", "hydroxylated monoclinic ZrO₂(001), with 7.5 bridging OH per nm²"], "about": "Plane-wave PAW DFT on slabs in VASP 6.6.1, with no zero-point terms. A learned potential proposed the structures, r²SCAN+rVV10 converged them, and any other method is a single point on those. This sort of step missed our check against measurements. Against 4 measured apparent activation energies, of silanes with silica's OH and of water with Al–CH₃, with zero-point terms added, r²SCAN+rVV10 was off by 0.27 eV on average (31% of their mean size), and too low in 2. On the same structures the error was 0.26 eV (30%) in HSE06-D3(BJ), 0.28 eV (33%) in rev-vdW-DF2, 0.48 eV (56%) in RPBE. Of 5 differences over 0.3 eV between those cases, r²SCAN+rVV10 had the right sign in 3, and was off by 0.45 eV (55%) on average. One reference was measured in supercritical CO₂, and one is our slope through two measured rates. No barrier of a metal precursor, or on a nitride, was checked. As a rough test of energies, one molecule's ligand exchanges in r²SCAN+rVV10 released this share of a whole cycle's measured heat, which includes the film's condensation: 72% for Al₂O₃. These checks, and any counts of repeated searches, are from calculations in our DFT code, another code. On our DFT code's structures for 81 cases, VASP's barriers and energies differed from that code's by a mean 0.016 eV in r²SCAN+rVV10 (1.4% of their mean size), by 0.009 eV or less in HSE06-D3(BJ) and RPBE (under 1%), and by 0.031 eV in rev-vdW-DF2 (3%). In the 38 quickest of 64 cases that were repeated whole, r²SCAN+rVV10's values differed by a median 0.013 eV (1%). But three of those searches ended with another path or site, and had values up to fourfold, or 1.5 eV, apart. RPBE has no dispersion term, so can put a state that dispersion binds, as it does a large adsorbed molecule, far too high. The methods' agreement is therefore also counted without it."}], "members": [{"member": "Si(100)-(2×1), with one OH and one H on each dimer, and every OH on the same side of the row", "note": "Its own record lists a doubt. Its step draws two distant sites together, and its energies may be far lower at a closer pair.", "r²SCAN+rVV10": 0.31, "HSE06-D3(BJ)": 0.33, "rev-vdW-DF2": 0.29, "RPBE": 0.32, "ωB97M-V on a cluster": 0.33}, {"member": "hydroxylated monoclinic HfO₂(001), with 7.6 bridging OH per nm²", "note": "No saddle was found, and the barrier is unknown."}, {"member": "hydroxylated monoclinic ZrO₂(001), with 7.5 bridging OH per nm²", "note": "No saddle was found, and the barrier is unknown."}, {"member": "α-cristobalite SiO₂(101) with 4.9 single silanols per nm²", "r²SCAN+rVV10": 0.1, "HSE06-D3(BJ)": 0.18, "rev-vdW-DF2": 0.13, "RPBE": 0.42, "ωB97M-V on a cluster": 0.19}, {"member": "β-Si₃N₄(0001) with 6.0 NH₂ and 6.0 NH per nm²", "note": "Its own record lists a doubt. Its step draws two distant sites together, and its energies may be far lower at a closer pair.", "r²SCAN+rVV10": 0.77, "HSE06-D3(BJ)": 0.83, "rev-vdW-DF2": 0.75, "RPBE": 1.14, "ωB97M-V on a cluster": 0.87}], "agreement": {"margin": 0.03, "all methods but RPBE and ωB97M-V on a cluster": {"on_each_member's_sign": {"agree": 3, "disagree": 0}, "on_each_pair's_order": {"agree": 3, "disagree": 0}}, "all methods": {"on_each_member's_sign": {"agree": 3, "disagree": 0}, "on_each_pair's_order": {"agree": 2, "disagree": 1}}, "HSE06-D3(BJ) against r²SCAN+rVV10": {"on_each_member's_sign": {"agree": 3, "disagree": 0}, "on_each_pair's_order": {"agree": 3, "disagree": 0}, "mean_difference": 0.0533, "mean_absolute_difference_as_percent_of_the_mean_size": 13.6, "mean_absolute_difference_in_changes_between_members_as_percent_of_their_mean_size": 9.0}, "rev-vdW-DF2 against r²SCAN+rVV10": {"on_each_member's_sign": {"agree": 3, "disagree": 0}, "on_each_pair's_order": {"agree": 3, "disagree": 0}, "mean_difference": -0.00333, "mean_absolute_difference_as_percent_of_the_mean_size": 5.9, "mean_absolute_difference_in_changes_between_members_as_percent_of_their_mean_size": 7.5}, "RPBE against r²SCAN+rVV10": {"on_each_member's_sign": {"agree": 3, "disagree": 0}, "on_each_pair's_order": {"agree": 2, "disagree": 1}, "mean_difference": 0.233, "mean_absolute_difference_as_percent_of_the_mean_size": 59.3, "mean_absolute_difference_in_changes_between_members_as_percent_of_their_mean_size": 53.7}, "ωB97M-V on a cluster against r²SCAN+rVV10": {"on_each_member's_sign": {"agree": 3, "disagree": 0}, "on_each_pair's_order": {"agree": 3, "disagree": 0}, "mean_difference": 0.07, "mean_absolute_difference_as_percent_of_the_mean_size": 17.8, "mean_absolute_difference_in_changes_between_members_as_percent_of_their_mean_size": 11.9}}}, {"quantity": "the largest rise on the whole way from the reactants to the products, any desorption included, in eV", "methods_and_checks": [{"for": ["Si(100)-(2×1), with one OH and one H on each dimer, and every OH on the same side of the row", "α-cristobalite SiO₂(101) with 4.9 single silanols per nm²", "β-Si₃N₄(0001) with 6.0 NH₂ and 6.0 NH per nm²"], "about": "Plane-wave PAW DFT on slabs in VASP 6.6.1, with no zero-point terms. A learned potential proposed the structures, r²SCAN+rVV10 converged them, and any other method is a single point on those. This sort of step missed our check against measurements. Against 4 measured apparent activation energies, of silanes with silica's OH and of water with Al–CH₃, with zero-point terms added, r²SCAN+rVV10 was off by 0.27 eV on average (31% of their mean size), and too low in 2. On the same structures the error was 0.26 eV (30%) in HSE06-D3(BJ), 0.28 eV (33%) in rev-vdW-DF2, 0.48 eV (56%) in RPBE. Of 5 differences over 0.3 eV between those cases, r²SCAN+rVV10 had the right sign in 3, and was off by 0.45 eV (55%) on average. One reference was measured in supercritical CO₂, and one is our slope through two measured rates. No barrier of a metal precursor, or on a nitride, was checked. As a rough test of energies, one molecule's ligand exchanges in r²SCAN+rVV10 released this share of a whole cycle's measured heat, which includes the film's condensation: 72% for Al₂O₃. These checks, and any counts of repeated searches, are from calculations in our DFT code, another code. On our DFT code's structures for 81 cases, VASP's barriers and energies differed from that code's by a mean 0.016 eV in r²SCAN+rVV10 (1.4% of their mean size), by 0.009 eV or less in HSE06-D3(BJ) and RPBE (under 1%), and by 0.031 eV in rev-vdW-DF2 (3%). In the 38 quickest of 64 cases that were repeated whole, r²SCAN+rVV10's values differed by a median 0.013 eV (1%). But three of those searches ended with another path or site, and had values up to fourfold, or 1.5 eV, apart. RPBE has no dispersion term, so can put a state that dispersion binds, as it does a large adsorbed molecule, far too high. The methods' agreement is therefore also counted without it. A value “on a cluster” is a hybrid's on the slab, corrected to the named method on a cluster that is cut from it, and so isn't independent of that hybrid's."}, {"for": ["hydroxylated monoclinic HfO₂(001), with 7.6 bridging OH per nm²", "hydroxylated monoclinic ZrO₂(001), with 7.5 bridging OH per nm²"], "about": "Plane-wave PAW DFT on slabs in VASP 6.6.1, with no zero-point terms. A learned potential proposed the structures, r²SCAN+rVV10 converged them, and any other method is a single point on those. This sort of step missed our check against measurements. Against 4 measured apparent activation energies, of silanes with silica's OH and of water with Al–CH₃, with zero-point terms added, r²SCAN+rVV10 was off by 0.27 eV on average (31% of their mean size), and too low in 2. On the same structures the error was 0.26 eV (30%) in HSE06-D3(BJ), 0.28 eV (33%) in rev-vdW-DF2, 0.48 eV (56%) in RPBE. Of 5 differences over 0.3 eV between those cases, r²SCAN+rVV10 had the right sign in 3, and was off by 0.45 eV (55%) on average. One reference was measured in supercritical CO₂, and one is our slope through two measured rates. No barrier of a metal precursor, or on a nitride, was checked. As a rough test of energies, one molecule's ligand exchanges in r²SCAN+rVV10 released this share of a whole cycle's measured heat, which includes the film's condensation: 72% for Al₂O₃. These checks, and any counts of repeated searches, are from calculations in our DFT code, another code. On our DFT code's structures for 81 cases, VASP's barriers and energies differed from that code's by a mean 0.016 eV in r²SCAN+rVV10 (1.4% of their mean size), by 0.009 eV or less in HSE06-D3(BJ) and RPBE (under 1%), and by 0.031 eV in rev-vdW-DF2 (3%). In the 38 quickest of 64 cases that were repeated whole, r²SCAN+rVV10's values differed by a median 0.013 eV (1%). But three of those searches ended with another path or site, and had values up to fourfold, or 1.5 eV, apart. RPBE has no dispersion term, so can put a state that dispersion binds, as it does a large adsorbed molecule, far too high. The methods' agreement is therefore also counted without it."}], "members": [{"member": "Si(100)-(2×1), with one OH and one H on each dimer, and every OH on the same side of the row", "note": "Its own record lists a doubt. Its step draws two distant sites together, and its energies may be far lower at a closer pair.", "r²SCAN+rVV10": 0.63, "HSE06-D3(BJ)": 0.53, "rev-vdW-DF2": 0.56, "RPBE": 0.32, "ωB97M-V on a cluster": 0.62}, {"member": "hydroxylated monoclinic HfO₂(001), with 7.6 bridging OH per nm²", "note": "No saddle was found, and the barrier is unknown."}, {"member": "hydroxylated monoclinic ZrO₂(001), with 7.5 bridging OH per nm²", "note": "No saddle was found, and the barrier is unknown."}, {"member": "α-cristobalite SiO₂(101) with 4.9 single silanols per nm²", "r²SCAN+rVV10": 0.73, "HSE06-D3(BJ)": 0.63, "rev-vdW-DF2": 0.67, "RPBE": 0.42, "ωB97M-V on a cluster": 0.73}, {"member": "β-Si₃N₄(0001) with 6.0 NH₂ and 6.0 NH per nm²", "note": "Its own record lists a doubt. Its step draws two distant sites together, and its energies may be far lower at a closer pair.", "r²SCAN+rVV10": 0.77, "HSE06-D3(BJ)": 0.83, "rev-vdW-DF2": 0.75, "RPBE": 1.14, "ωB97M-V on a cluster": 0.87}], "agreement": {"margin": 0.03, "all methods but RPBE and ωB97M-V on a cluster": {"on_each_member's_sign": {"agree": 3, "disagree": 0}, "on_each_pair's_order": {"agree": 3, "disagree": 0}}, "all methods": {"on_each_member's_sign": {"agree": 3, "disagree": 0}, "on_each_pair's_order": {"agree": 3, "disagree": 0}}, "HSE06-D3(BJ) against r²SCAN+rVV10": {"on_each_member's_sign": {"agree": 3, "disagree": 0}, "on_each_pair's_order": {"agree": 3, "disagree": 0}, "mean_difference": -0.0467, "mean_absolute_difference_as_percent_of_the_mean_size": 12.2, "mean_absolute_difference_in_changes_between_members_as_percent_of_their_mean_size": 114.3}, "rev-vdW-DF2 against r²SCAN+rVV10": {"on_each_member's_sign": {"agree": 3, "disagree": 0}, "on_each_pair's_order": {"agree": 3, "disagree": 0}, "mean_difference": -0.05, "mean_absolute_difference_as_percent_of_the_mean_size": 7.0, "mean_absolute_difference_in_changes_between_members_as_percent_of_their_mean_size": 35.7}, "RPBE against r²SCAN+rVV10": {"on_each_member's_sign": {"agree": 3, "disagree": 0}, "on_each_pair's_order": {"agree": 3, "disagree": 0}, "mean_difference": -0.0833, "mean_absolute_difference_as_percent_of_the_mean_size": 46.5, "mean_absolute_difference_in_changes_between_members_as_percent_of_their_mean_size": 485.7}, "ωB97M-V on a cluster against r²SCAN+rVV10": {"on_each_member's_sign": {"agree": 3, "disagree": 0}, "on_each_pair's_order": {"agree": 3, "disagree": 0}, "mean_difference": 0.03, "mean_absolute_difference_as_percent_of_the_mean_size": 5.2, "mean_absolute_difference_in_changes_between_members_as_percent_of_their_mean_size": 78.6}}}, {"quantity": "the reaction energy, in eV", "methods_and_checks": [{"for": ["Si(100)-(2×1), with one OH and one H on each dimer, and every OH on the same side of the row", "α-cristobalite SiO₂(101) with 4.9 single silanols per nm²", "β-Si₃N₄(0001) with 6.0 NH₂ and 6.0 NH per nm²"], "about": "Plane-wave PAW DFT on slabs in VASP 6.6.1, with no zero-point terms. A learned potential proposed the structures, r²SCAN+rVV10 converged them, and any other method is a single point on those. This sort of step missed our check against measurements. Against 4 measured apparent activation energies, of silanes with silica's OH and of water with Al–CH₃, with zero-point terms added, r²SCAN+rVV10 was off by 0.27 eV on average (31% of their mean size), and too low in 2. On the same structures the error was 0.26 eV (30%) in HSE06-D3(BJ), 0.28 eV (33%) in rev-vdW-DF2, 0.48 eV (56%) in RPBE. Of 5 differences over 0.3 eV between those cases, r²SCAN+rVV10 had the right sign in 3, and was off by 0.45 eV (55%) on average. One reference was measured in supercritical CO₂, and one is our slope through two measured rates. No barrier of a metal precursor, or on a nitride, was checked. As a rough test of energies, one molecule's ligand exchanges in r²SCAN+rVV10 released this share of a whole cycle's measured heat, which includes the film's condensation: 72% for Al₂O₃. These checks, and any counts of repeated searches, are from calculations in our DFT code, another code. On our DFT code's structures for 81 cases, VASP's barriers and energies differed from that code's by a mean 0.016 eV in r²SCAN+rVV10 (1.4% of their mean size), by 0.009 eV or less in HSE06-D3(BJ) and RPBE (under 1%), and by 0.031 eV in rev-vdW-DF2 (3%). In the 38 quickest of 64 cases that were repeated whole, r²SCAN+rVV10's values differed by a median 0.013 eV (1%). But three of those searches ended with another path or site, and had values up to fourfold, or 1.5 eV, apart. RPBE has no dispersion term, so can put a state that dispersion binds, as it does a large adsorbed molecule, far too high. The methods' agreement is therefore also counted without it. A value “on a cluster” is a hybrid's on the slab, corrected to the named method on a cluster that is cut from it, and so isn't independent of that hybrid's."}, {"for": ["hydroxylated monoclinic HfO₂(001), with 7.6 bridging OH per nm²", "hydroxylated monoclinic ZrO₂(001), with 7.5 bridging OH per nm²"], "about": "Plane-wave PAW DFT on slabs in VASP 6.6.1, with no zero-point terms. A learned potential proposed the structures, r²SCAN+rVV10 converged them, and any other method is a single point on those. This sort of step missed our check against measurements. Against 4 measured apparent activation energies, of silanes with silica's OH and of water with Al–CH₃, with zero-point terms added, r²SCAN+rVV10 was off by 0.27 eV on average (31% of their mean size), and too low in 2. On the same structures the error was 0.26 eV (30%) in HSE06-D3(BJ), 0.28 eV (33%) in rev-vdW-DF2, 0.48 eV (56%) in RPBE. Of 5 differences over 0.3 eV between those cases, r²SCAN+rVV10 had the right sign in 3, and was off by 0.45 eV (55%) on average. One reference was measured in supercritical CO₂, and one is our slope through two measured rates. No barrier of a metal precursor, or on a nitride, was checked. As a rough test of energies, one molecule's ligand exchanges in r²SCAN+rVV10 released this share of a whole cycle's measured heat, which includes the film's condensation: 72% for Al₂O₃. These checks, and any counts of repeated searches, are from calculations in our DFT code, another code. On our DFT code's structures for 81 cases, VASP's barriers and energies differed from that code's by a mean 0.016 eV in r²SCAN+rVV10 (1.4% of their mean size), by 0.009 eV or less in HSE06-D3(BJ) and RPBE (under 1%), and by 0.031 eV in rev-vdW-DF2 (3%). In the 38 quickest of 64 cases that were repeated whole, r²SCAN+rVV10's values differed by a median 0.013 eV (1%). But three of those searches ended with another path or site, and had values up to fourfold, or 1.5 eV, apart. RPBE has no dispersion term, so can put a state that dispersion binds, as it does a large adsorbed molecule, far too high. The methods' agreement is therefore also counted without it."}], "members": [{"member": "Si(100)-(2×1), with one OH and one H on each dimer, and every OH on the same side of the row", "note": "Its own record lists a doubt. Its step draws two distant sites together, and its energies may be far lower at a closer pair.", "r²SCAN+rVV10": 0.02, "HSE06-D3(BJ)": 0.01, "rev-vdW-DF2": 0.04, "RPBE": -0.57, "ωB97M-V on a cluster": -0.05}, {"member": "hydroxylated monoclinic HfO₂(001), with 7.6 bridging OH per nm²", "r²SCAN+rVV10": 0.22, "HSE06-D3(BJ)": 0.06, "rev-vdW-DF2": 0.06, "RPBE": -1.54}, {"member": "hydroxylated monoclinic ZrO₂(001), with 7.5 bridging OH per nm²", "r²SCAN+rVV10": 0.15, "HSE06-D3(BJ)": 0.01, "rev-vdW-DF2": 0.01, "RPBE": -1.52}, {"member": "α-cristobalite SiO₂(101) with 4.9 single silanols per nm²", "r²SCAN+rVV10": -0.3, "HSE06-D3(BJ)": -0.34, "rev-vdW-DF2": -0.29, "RPBE": -0.87}, {"member": "β-Si₃N₄(0001) with 6.0 NH₂ and 6.0 NH per nm²", "note": "Its own record lists a doubt. Its step draws two distant sites together, and its energies may be far lower at a closer pair.", "r²SCAN+rVV10": 0.4, "HSE06-D3(BJ)": 0.35, "rev-vdW-DF2": 0.31, "RPBE": -0.29, "ωB97M-V on a cluster": 0.33}], "agreement": {"margin": 0.03, "all methods but RPBE and ωB97M-V on a cluster": {"on_each_member's_sign": {"agree": 3, "disagree": 0, "too_close_to_tell": 2}, "on_each_pair's_order": {"agree": 8, "disagree": 0, "too_close_to_tell": 2}}, "all methods": {"on_each_member's_sign": {"agree": 1, "disagree": 4}, "on_each_pair's_order": {"agree": 5, "disagree": 4, "too_close_to_tell": 1}}, "HSE06-D3(BJ) against r²SCAN+rVV10": {"on_each_member's_sign": {"agree": 3, "disagree": 0, "too_close_to_tell": 2}, "on_each_pair's_order": {"agree": 9, "disagree": 0, "too_close_to_tell": 1}, "mean_difference": -0.08, "mean_absolute_difference_as_percent_of_the_mean_size": 36.7, "mean_absolute_difference_in_changes_between_members_as_percent_of_their_mean_size": 25.0}, "rev-vdW-DF2 against r²SCAN+rVV10": {"on_each_member's_sign": {"agree": 3, "disagree": 0, "too_close_to_tell": 2}, "on_each_pair's_order": {"agree": 8, "disagree": 0, "too_close_to_tell": 2}, "mean_difference": -0.072, "mean_absolute_difference_as_percent_of_the_mean_size": 38.5, "mean_absolute_difference_in_changes_between_members_as_percent_of_their_mean_size": 31.9}, "RPBE against r²SCAN+rVV10": {"on_each_member's_sign": {"agree": 1, "disagree": 3, "too_close_to_tell": 1}, "on_each_pair's_order": {"agree": 5, "disagree": 4, "too_close_to_tell": 1}, "mean_difference": -1.06, "mean_absolute_difference_as_percent_of_the_mean_size": 484.4, "mean_absolute_difference_in_changes_between_members_as_percent_of_their_mean_size": 216.2}, "ωB97M-V on a cluster against r²SCAN+rVV10": {"on_each_member's_sign": {"agree": 1, "disagree": 0, "too_close_to_tell": 1}, "on_each_pair's_order": {"agree": 1, "disagree": 0}, "mean_difference": -0.07, "mean_absolute_difference_as_percent_of_the_mean_size": 33.3, "mean_absolute_difference_in_changes_between_members_as_percent_of_their_mean_size": 0.0}}}]}